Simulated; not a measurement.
{"formula": "SrMnGe", "space_group": "P4/nmm", "property": "magnetic ground state among collinear orders", "method": {"name": "r²SCAN+rVV10", "program": "dft", "known_error": "On insulators without a U in our tests, it told rightly whether a magnet has a net moment or is an antiferromagnet in 124 of 135, missed measured ordered moments by 0.4 μB on average, and gave an order to 9 of 22 that really have none. Its competing phases and elements may have used one too. Put on one zero, their energies agreed within 0.13 meV per atom in nine of ten, but about one magnetic run in fifty ended in another state."}, "notes": ["The moments are spins alone, and a site's is that within a sphere whose radius is about 0.4 of its atom's shortest bond.", "A crystal with this formula and space group has been made, but this one began from another, predicted structure, and needn't have the same arrangement of atoms."], "caution": "Some of these results are doubtful; see the notes after them.", "values": {"magnetic_order": "antiferromagnetic", "kind_of_order_is_decided_in_this_method": true, "net_moment_μB_per_formula_unit": 0.0, "site_moments_μB": {"Mn": [4.0, -4.0]}, "list_of_orders": [{"order": "the ground state's order (spins opposed in all of the Mn–Mn pairs at 3.14 Å, none at 4.44 Å and all at 7.42 Å)", "energy_meV_per_magnetic_atom": -276}, {"order": "spins opposed in all of the Mn–Mn pairs at 3.14 Å, none at 4.44 Å and none at 7.42 Å", "energy_meV_per_magnetic_atom": -271}, {"order": "spins opposed in half of the Mn–Mn pairs at 3.14 Å, all at 4.44 Å and all at 7.42 Å", "energy_meV_per_magnetic_atom": -179}, {"order": "spins opposed in half of the Mn–Mn pairs at 3.14 Å, all at 4.44 Å and none at 7.42 Å", "energy_meV_per_magnetic_atom": -170}, {"order": "parallel spins", "energy_meV_per_magnetic_atom": 0}]}, "structure": {"origin_choice": 2, "cell": {"a": 4.378, "c": 7.426}, "sites": [["Sr", "2c", 0.25, 0.25, 0.3306], ["Mn", "2a", 0.75, 0.25, 0], ["Ge", "2c", 0.25, 0.25, 0.7976]], "relaxed_in": "r²SCAN+rVV10", "starting_structure": "a guess, made by putting other elements into a structure that a learned potential had relaxed, and scaling its cell"}, "measured": ["The measured magnetic order is antiferromagnetic (quoted by Guin et al., Advanced Materials, 2021).", "The measured ordered moment of its Mn atoms is 3.29 μB, at a low temperature, by neutron diffraction (quoted by Klosek et al., arXiv:cond-mat/0411436, 2004).", "A real order can be non-collinear, or repeat over a longer distance than any of the few arrangements that are calculated.", "An ordered moment that is measured by neutrons includes the orbital part, and in an antiferromagnet is lowered by zero-point fluctuations of the spins, while a calculated one is the spin within a sphere."], "ground_state": {"method": "r²SCAN+rVV10", "program": "dft", "energy_above_hull_meV_per_atom": 0}, "notes_on_the_results": {"notes": ["By their coarse meshes of k-points, the list's energies can be several meV off.", "The crystal's relaxation moved far from the starting structure.", "The crystal's strongest bonds, judged by their lengths, formed layers before its relaxation, and now form a three-dimensional network.", "Spins are opposed in all of the Mn–Mn pairs at 3.10 Å and in none at 4.38 Å.", "This is the lowest state found from 13 collinear starts. The list's distances and energies, per Mn, are from rougher runs with fewer k-points, on the structure relaxed from parallel spins. With the two compared states relaxed and with the full k-points, this state lies 288 meV per Mn below parallel spins. The list leaves out further states, from −154 up.", "Calculated moments can open a gap as narrow as this crystal's in one that is really a metal, as r²SCAN's do in TaSe₂, though a real gap may also be wider."]}}